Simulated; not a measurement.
{"formula": "Ag2MgSnS4", "space_group": "I-4", "property": "point defect", "of": {"defect": "N on S's site"}, "method": {"name": "DD-RSH-CAM supercell at one k-point, with the atoms held where r²SCAN left them after a search in PBEsol, and corrected for its size", "program": "VASP 6.6.1, with our DFT code for the band gap and the permittivities, and pydefect 0.10.1 for the correction", "known_error": "Four deep acceptors' levels were 0.4 to 1.2 eV deeper than measured."}, "notes": ["Only the nearest neighbours are listed, so longer bonds may be left out.", "The remaining notes are on the crystal's structure and ground state.", "r²SCAN puts Cu's and Ag's filled d levels too high, so such a compound's gap is typically 0.6 to 1.1 eV too narrow, and can close."], "caution": "Some of these results are doubtful; see the notes after them.", "structure": {"cell": {"a": 5.84, "c": 11.214}, "sites": [["Ag", "2a", 0, 0, 0], ["Ag", "2c", 0, 0.5, 0.25], ["Mg", "2b", 0, 0, 0.5], ["Sn", "2d", 0, 0.5, 0.75], ["S", "8g", 0.2306, 0.254, 0.6254]], "relaxed_in": "r²SCAN", "starting_structure": "a calculated one from the Alexandria database"}, "values": {"host_band_gap_eV": 2.54, "stable_charges": null, "transition_levels": [{"charges": "+2/0", "above_valence_band_eV": null, "below_conduction_band_eV": null}, {"charges": "0/-1", "above_valence_band_eV": 1.2, "below_conduction_band_eV": 1.34}]}, "ground_state": {"method": "r²SCAN", "program": "our DFT code", "energy_above_hull_meV_per_atom": 5, "magnetic_order": "none"}, "notes_on_the_results": {"notes": ["Charges from +3 to −1 were calculated, in a supercell of 48 atoms whose images lie 10.8 Å apart. There, at one mean-value k-point, away from Γ, VASP relaxed 15 defect structures with PBEsol, and then, with r²SCAN, the best at each charge that the defect held. A relaxation stops, often at its first step in the second functional, once it is predicted to gain under 4 meV more in the first or 8 meV in the second, and that gain is counted. One that runs out of steps may have up to 50 meV left. The size correction (after Kumagai and Oba) uses a static permittivity of 8.4.", "VASP then ran DD-RSH-CAM on six of the defect's structures and on the perfect cell, with the atoms held. Those are the states that were stable in r²SCAN or might become so, and the hybrid hasn't tested any other charge. The valence-band top is the perfect cell's highest level, moved by r²SCAN's step from its k-point to the true top, and the gap of 2.5 eV is DD-RSH-CAM's by our DFT code. These values leave out spin–orbit coupling, which hardly changes the ground state's gap. DD-RSH-CAM's share of exact exchange falls from 100% at short range to 17% at long range, which is the inverse of the crystal's electronic permittivity, and is half way between at 0.4 Å.", "At a charge of +1 it was run only without spin, between two states that have spin. So a lower state there may have been missed, and the level that skips it isn't settled.", "As the Fermi level rises through the gap, the defect's charge seems to go from +2 to 0, then −1. (+2/0) isn't settled, and came out 0.29 eV above the valence-band top and 2.25 eV below the conduction-band bottom. It takes more than one electron at once (negative U), and there the charge +1 lies 0.22 eV higher. (0/−1) lies 1.20 eV above the valence-band top and 1.34 eV below the conduction-band bottom.", "Counting from the valence-band top, the study from r²SCAN's energies, in HSE06's gap of 1.9 eV, has (0/−1) at 0.86 eV. That puts (0/−1) 1.06 eV below HSE06's conduction-band bottom.", "At a charge of −1, it has 1 Mg at 1.99 Å, 1 Sn at 1.99 Å and 2 Ag at 2.22 to 2.25 Å, where S had 1 Sn at 2.41 Å, 1 Mg at 2.45 Å and 2 Ag at 2.56 Å, and lies 0.3 Å off the site. At a charge of 0, with one unpaired electron and 63% of the atoms' spin on one N, it has 1 Mg at 2.06 Å, 1 Sn at 2.06 Å and 2 Ag at 2.19 to 2.22 Å, where S had 1 Sn at 2.41 Å, 1 Mg at 2.45 Å and 2 Ag at 2.56 Å, and lies 0.3 Å off the site. At a charge of +2, with one unpaired electron and 59% of the atoms' spin on one N and one S, it has 1 S at 1.58 Å, 1 Mg at 2.13 Å and 1 Sn at 2.21 Å, where S had 1 Sn at 2.41 Å, 1 Mg at 2.45 Å and 2 Ag at 2.56 Å (of which 2 Ag are now 3.82 to 4.00 Å away), and lies 1.4 Å off the site, and one Sn atom has moved 1.2 Å off its site.", "At a charge of +2, DD-RSH-CAM leaves a force of 1.2 eV/Å, net of any in the perfect cell, on an atom, so that state might gain up to some tenths of an eV by relaxing.", "That near the valence-band top, and at so high a charge, (+2/0) may not lie in the gap at all, given the error of the correction for the cell's size."]}, "run_times": {"this_property": ["Our DFT code, r²SCAN DFPT permittivity and Born charges with their ground state (8 atoms, 128 k-points, further k-points of its own for the field's response): 29 s on 16 vCPUs (AMD EPYC).", "Our DFT code, RPA@r²SCAN dielectric matrix at one q-point with its ground state (8 atoms, 4 k-points, 798 empty bands, 150 eV screening cutoff): 14 s on 16 vCPUs (AMD EPYC).", "Our DFT code, DD-RSH-CAM single point (8 atoms, 75 k-points): 47 s on 16 vCPUs (AMD EPYC).", "Our DFT code, r²SCAN single point (8 atoms, 4×4×4 k-mesh): 9 s on 4 vCPUs (Intel Xeon).", "Our DFT code, HSE06 single point (8 atoms, 75 k-points): 37 s on 16 vCPUs (AMD EPYC).", "Our DFT code, r²SCAN single point with band energies (8 atoms, 5×5×5 k-mesh, bands at 4 k-points): 8 s on 4 vCPUs (AMD EPYC).", "Our DFT code, r²SCAN DFPT Γ-point phonons, permittivity and Born charges with their ground state (8 atoms, 128 k-points, further k-points of its own for the field's response): 54 s on 16 vCPUs (AMD EPYC).", "pydefect, finite-size charge corrections, 26 runs: 2 to 4 s each on 4 vCPUs, summing to 72 s.", "Its runs, timed or not, include those on the perfect crystal, and the semilocal search for the defect's structures."]}}